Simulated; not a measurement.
{"property": "XPS core-level shifts at a defect", "host": "β-Si₃N₄", "formula": "Si3N4", "space_group": "P6_3/m", "defect": "O on a site of N next to Si on a site of N", "symbol": "O_N–Si_N(0)", "charge": 0, "series": ["Core-level shifts of O in β-Si₃N₄", "Core-level shifts of the host's atoms around a guest on a site of N next to Si on a site of N in β-Si₃N₄"], "method": "Every value is calculated by DFT, and not measured, in the plane-wave PAW program VASP 6.6.1. The cell has 168 sites, on a lattice from r²SCAN in our DFT code, with one mean-value k-point, a cutoff of 410 eV and the PAW files N, O and Si_GW. The start is the lowest state of this charge in an earlier search of many sites, shapes and spins, in r²SCAN and HSE06. Its relaxation is in the meta-GGA r²SCAN, as a closed shell. That state's bonds, charges and core levels are used to choose at most three atoms, within 5.5 Å of the defect. On that structure, r²SCAN, the screened hybrid HSE06 and the GGA PBEsol give each one's binding energy as the difference of two total energies (ΔSCF), without and with a whole core hole. Its electron leaves the cell, the valence electrons relax, and the atoms and the other core electrons are held. The hole has no spin, and there is no spin–orbit coupling. Such an energy holds a constant of the PAW file, so only its shift is given, from a reference in the same supercell. Our own code aligns each cell with the perfect one by its far atoms' core levels, and takes out the potential of a charged defect's images, as Kumagai and Oba's point charges (Phys. Rev. B 89, 195205) in the crystal's calculated static permittivity. Bader charges are from critic2, with the smooth valence density summed in the whole density's basins, so they can differ from all-electron ones. The warm-ups start from neutral atoms' density, which in a charged cell draws a harmless warning from VASP's mixer (BRMIX).", "definitions": "A positive shift is to a higher binding energy. It's that between two peaks of one sample, with one Fermi level, in the limit of few defects. A defect that moves the Fermi level also moves all the peaks together, which isn't counted. A charged defect's own potential is counted, with no screening by free carriers or by a nearby defect of the other sign. The initial-state part is from the Kohn–Sham core level in the ground state, and the screening part is the rest, which is negative where the electrons screen the hole better than at the reference. The final state is the one that an SCF with a closed shell reached, and there are no satellites, widths or intensities. Few atoms lie beside a dilute defect, so a shift doesn't show that its peak could be seen. A small v is a vacancy.", "lab_check": "This method missed its lab check, whose mark was a mean miss of 25%. On 36 shifts of a host's atom with one or two known bonds changed, r²SCAN's mean miss was 0.63 eV, or 56% of the measured shifts' mean size (59% in HSE06 and 52% in PBEsol). Of the 34 that were measured at 0.3 eV or more, it gave 33 the right sign and 1 almost no shift, but it gave the smaller shift of Si–H in silicon the wrong sign. All are lines of O, C, Si, Ge or As, so no metal's line was checked, and none was measured at a lone defect in a bulk crystal. They are of the same bond at a surface, at an interface or in a film, where its strain, screening and charge differ. Our shift was too large in 13 of the 14 where our defect was charged (mostly O–H), and too small in 15 of the 22 where it was neutral. On 6 shifts between two forms of a guest, mostly in heavily doped or implanted samples, r²SCAN's mean miss was 2.55 eV (89%), with every sign right. Most of that miss is from two shifts in SiO₂ between forms of opposite charge, which it made about 2.5 times too large.", "known_error": "In our tests in r²SCAN, a cell about twice as large moved 35 shifts at 16 charged defects by a mean 0.02 eV (1.5% of their mean size) and at most 0.08, and 12 shifts at 6 neutral ones by a mean 0.04 eV (6%) and at most 0.15, at a deep defect in silicon. A cutoff of 600 eV with harder PAW files for the light elements moved 20 shifts by a mean 0.01 eV (0.7%). Like atoms' core levels in the perfect cells differ by up to 0.04 eV, and mostly by under 0.01, so a shift of under 0.1 eV means little. Searching 61 defects again, with three times the random moves, found a lower state at 7 of their 183 stable charges (4%).", "notes": ["In our tests on a few gas molecules, the frozen core of this PAW file for Si made Si 2p shifts about 10% larger than all-electron ΔSCF's in PySCF with bonds to F or Cl, and about 20% with bonds to O."], "lines": [{"line": "O 1s", "atom": "O2", "which": "the defect's own O", "neighbours_in_r²SCAN": "3 Si at 1.70 to 1.92 Å", "Bader_charge_in_r²SCAN_e": -1.69, "against": "the line of O_N(+1) in the same crystal", "shift_eV": {"r²SCAN": -1.1, "HSE06": -1.08, "PBEsol": -1.05}, "agreement_between_methods": "The three methods agree on the sign. They span 0.05 eV, or 5% of their mean size.", "parts_in_r²SCAN_eV": {"initial_state": -0.9, "screening": -0.2}, "alignment_and_images_included_in_r²SCAN_eV": -0.35, "reference_sites_in_r²SCAN": [{"neighbours": "3 Si at 1.80 Å", "Bader_charge_e": -1.69}]}, {"line": "Si 2p", "atom": "Si1", "which": "part of the defect itself, on no site of Si's own or sharing one", "neighbours_in_r²SCAN": "4 Si at 2.15 to 2.75 Å, 1 N at 2.77 Å and 1 O at 2.78 Å", "Bader_charge_in_r²SCAN_e": 0.92, "against": "the line of Si in the perfect crystal", "shift_eV": {"r²SCAN": -4.46, "HSE06": -4.39, "PBEsol": -4.0}, "agreement_between_methods": "The three methods agree on the sign. They span 0.46 eV, or 11% of their mean size.", "parts_in_r²SCAN_eV": {"initial_state": -3.69, "screening": -0.77}, "alignment_and_images_included_in_r²SCAN_eV": 0.08, "reference_sites_in_r²SCAN": [{"neighbours": "4 N at 1.73 to 1.74 Å", "Bader_charge_e": 3.08}]}, {"line": "N 1s", "atom": "N11", "which": "of the N at and around the defect, the one with the largest initial-state shift, which is on or near a site of its own, 2.8 Å from the nearest part of the defect", "neighbours_in_r²SCAN": "3 Si at 1.72 to 1.75 Å", "Bader_charge_in_r²SCAN_e": -2.31, "against": "the line of N on the same kind of site in the perfect crystal", "shift_eV": {"r²SCAN": 0.31, "HSE06": 0.31, "PBEsol": 0.29}, "shift_from_the_mean_line_of_all_its_sites_eV": {"r²SCAN": 0.41, "HSE06": 0.41, "PBEsol": 0.38}, "agreement_between_methods": "The three methods agree on the sign. They span 0.02 eV, or 7% of their mean size.", "parts_in_r²SCAN_eV": {"initial_state": 0.31, "screening": 0.0}, "alignment_and_images_included_in_r²SCAN_eV": 0.08, "reference_sites_in_r²SCAN": [{"is_this_atom's": true, "share": 0.75, "neighbours": "3 Si at 1.73 to 1.74 Å", "Bader_charge_e": -2.31, "shift_from_the_mean_eV": 0.1}, {"share": 0.25, "neighbours": "3 Si at 1.73 Å", "Bader_charge_e": -2.31, "shift_from_the_mean_eV": -0.3}]}], "structure_in_r²SCAN": {"shape": "One Si lies between the sites, with 4 Si at 2.15 to 2.75 Å, 1 N at 2.77 Å and 1 O at 2.78 Å. One O lies on a 3-fold site of N, with 3 Si at 1.70 to 1.92 Å. A 3-fold site of N is empty, 1.11 Å from the Si and 3.04 Å from the O. Those two atoms are 2.78 Å apart. The empty site of N is of kind 1 of 2, which has 3 Si at 1.73 to 1.74 Å in the perfect crystal. The site of N that holds O is of kind 1 of 2, which has 3 Si at 1.73 to 1.74 Å in the perfect crystal.", "largest_force_eV_per_Å": 0.02, "triplet_above_the_closed_shell_at_this_structure_and_k_point_eV": 3.06, "nearest_and_most_shifted_atoms": {"columns": "atom, x, y and z (Å from the defect's middle), Bader charge (e), and initial-state shift (eV; N 1s, O 1s and Si 2p) from its own site in the perfect crystal, or for one of the defect's own atoms from its reference", "rows": ["Si1 0.289 -0.782 0.524 +0.92 -3.69", "O2 0.532 1.500 -1.047 -1.69 -0.90", "Si3 1.396 1.836 -2.470 +3.11 +0.51", "Si4 -0.880 0.202 -1.003 +1.68 -0.23", "Si5 1.331 1.763 0.578 +3.04 +0.90", "Si6 -0.805 0.288 2.077 +1.82 -0.93", "Si7 -0.628 -2.728 0.507 +1.88 -0.65", "N8 1.592 3.520 -2.421 -2.31 +0.10", "N9 1.566 3.470 0.500 -2.30 +0.05", "N10 -2.221 1.288 -0.971 -2.31 +0.26", "N11 2.916 1.043 -2.379 -2.31 +0.31", "N12 0.491 1.502 2.079 -2.31 -0.31", "N13 0.549 1.282 -3.861 -2.32 +0.19", "N14 0.145 -3.159 2.052 -2.30 -0.25", "N15 0.148 -3.180 -1.025 -2.31 -0.25", "N16 -2.236 1.281 2.009 -2.31 -0.03", "N17 2.927 1.090 0.521 -2.31 +0.27"]}, "references": {"O_N(+1)": "One O lies on a 3-fold site of N, with 3 Si at 1.80 Å. The site of N that holds O is of kind 2 of 2, which has 3 Si at 1.73 Å in the perfect crystal."}, "primitive_cell_Å": ["0.0000 0.0000 -2.9061", "3.8027 -6.5865 0.0000", "-7.6055 0.0000 0.0000"], "supercell_matrix": [[0, 2, 1], [0, 1, -1], [-4, -1, 0]], "nearest_image_Å": 13.2}, "run_times": ["r²SCAN relaxation in VASP, with core levels and a triplet's single point, 2 runs (168 atoms): 495 to 621 s each on 16 vCPUs (AMD EPYC).", "r²SCAN relaxation of the perfect cell in VASP, with core levels and Bader charges (168 atoms): 447 s on 16 vCPUs (AMD EPYC).", "r²SCAN single point in VASP, and its Bader charges in critic2, 3 runs (168 atoms): 265 to 358 s each on 16 vCPUs (AMD EPYC, Intel Xeon).", "r²SCAN single points without a core hole and with each, in VASP, from a semilocal warm-up, 4 runs (168 atoms): 317 to 941 s each on 16 vCPUs (AMD EPYC, Intel Xeon).", "HSE06 single point without a core hole, in VASP, from a semilocal warm-up, 3 runs (168 atoms): 684 to 809 s each on 16 vCPUs (AMD EPYC, Intel Xeon).", "HSE06 single point with a core hole, in VASP, from a semilocal warm-up, 7 runs (168 atoms): 665 to 964 s each on 16 vCPUs (AMD EPYC, Intel Xeon).", "PBEsol single points without a core hole and with each, in VASP, from a semilocal warm-up, 4 runs (168 atoms): 148 to 467 s each on 16 vCPUs (AMD EPYC, Intel Xeon).", "PBEsol single point without a core hole, in VASP, from a semilocal warm-up (168 atoms): 168 s on 16 vCPUs (AMD EPYC)."]}